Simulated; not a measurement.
{"formula": "C14H11CrNO2", "space_group": "P-1", "property": "Bader charges", "method": {"name": "r²SCAN+rVV10, with Bader's analysis of the density", "program": "our DFT code", "known_error": "In our tests on over 100 crystals, our DFT code's and VASP's mean charges of an element differed by 0.01 e in the median, and by about 0.3 e at most, in perchlorates, where our DFT code's match a calculation with all the electrons."}, "notes": ["Sites are numbered by element in the order of the structure's list, and are given only where an element's atoms differ by 0.05 e or more.", "A Bader charge is not an oxidation state: in a salt it's usually smaller, and in an alloy it also counts how the atoms share the space.", "Our own script averages the atoms' charges, and gives any maximum of the density on a bond between two like atoms of a non-metal or metalloid to those atoms."], "caution": "The crystal's structure or ground state is in some doubt; see the notes after the results.", "values": {"mean_charges_e": {"N": -1.31, "H": 0.08, "Cr": 1.21, "C": 0.12, "O": -1.25}, "charges_of_unlike_sites_e": {"C1": 0.5, "C2": 0.78, "C3": -0.01, "C4": 0.75, "C5": 0.01, "C6": -0.15, "C7": -0.11, "C8": 0.49, "C9": -0.12, "C10": -0.03, "C11": -0.14, "C12": -0.12, "C13": -0.1, "C14": -0.03}, "mean_basin_volumes_Å3": {"N": 12.8, "H": 6.2, "Cr": 9.1, "C": 10.3, "O": 19.5}}, "structure": {"cell": {"a": 7.48, "b": 8.264, "c": 9.599, "alpha": 90.41, "beta": 111.61, "gamma": 92.77}, "sites": [["N", "2i", 0.0955, 0.0042, 0.2699], ["H", "2i", 0.0181, 0.4031, 0.2436], ["H", "2i", 0.2646, 0.8002, 0.7424], ["H", "2i", 0.2545, 0.0531, 0.5932], ["H", "2i", 0.2696, 0.8154, 0.9266], ["H", "2i", 0.2822, 0.3561, 0.5924], ["H", "2i", 0.2968, 0.077, 0.0542], ["H", "2i", 0.3162, 0.3808, 0.0482], ["H", "2i", 0.323, 0.5186, 0.821], ["H", "2i", 0.3599, 0.9029, 0.3397], ["H", "2i", 0.3784, 0.423, 0.3423], ["H", "2i", 0.4493, 0.8354, 0.6082], ["Cr", "2i", 0.0579, 0.2193, 0.7651], ["C", "2i", 0.0024, 0.1442, 0.2428], ["C", "2i", 0.0898, 0.6921, 0.1446], ["C", "2i", 0.1001, 0.2952, 0.2674], ["C", "2i", 0.0988, 0.6925, 0.4047], ["C", "2i", 0.2144, 0.8703, 0.8165], ["C", "2i", 0.2801, 0.1233, 0.6952], ["C", "2i", 0.2809, 0.0455, 0.8261], ["C", "2i", 0.2895, 0.0165, 0.3214], ["C", "2i", 0.2941, 0.2951, 0.6945], ["C", "2i", 0.2996, 0.3061, 0.3219], ["C", "2i", 0.3024, 0.1375, 0.9561], ["C", "2i", 0.3134, 0.3093, 0.9526], ["C", "2i", 0.3174, 0.3877, 0.8241], ["C", "2i", 0.3954, 0.1629, 0.3493], ["O", "2i", 0.1883, 0.632, 0.0908], ["O", "2i", 0.1966, 0.6282, 0.5127]], "relaxed_in": "r²SCAN+rVV10", "starting_structure": "a measured one from the Crystallography Open Database"}, "ground_state": {"method": "r²SCAN+rVV10", "program": "our DFT code", "energy_above_hull_meV_per_atom": 282, "magnetic_order": "none"}, "notes_on_the_results": {"notes": ["The remaining notes are on the crystal's structure and ground state.", "In our tests on crystals of molecules, so narrow a gap in r²SCAN+rVV10 was typically 25 to 40% narrower than HSE06's."]}, "run_times": {"this_property": ["Our DFT code, r²SCAN+rVV10 single point with Bader charges (58 atoms, 72 k-points): 40 s on 16 vCPUs (AMD EPYC)."]}}